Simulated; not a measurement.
{"formula": "Rb3CoF6", "space_group": "P-1", "property": "magnetic ground state among collinear orders", "method": {"name": "r²SCAN+U (U = 2.3 eV on Co)", "program": "dft", "known_error": "On oxides and halides with a U in our tests, it told rightly whether a magnet has a net moment or is an antiferromagnet in 158 of 184, missed measured ordered moments by 0.3 μB on average, and gave an order to 10 of 11 that really have none. Its competing phases and elements may have used any of our builds. Put on one zero, their energies agreed within 0.13 meV per atom in nine of ten, but about one magnetic run in fifty ended in another state."}, "notes": ["The moments are spins alone, and a site's is that within a sphere whose radius is about 0.4 of its atom's shortest bond.", "A label such as F1 counts that element's sites, in the structure's order.", "In our tests on five chlorides and bromides, the gap in r²SCAN with a U was up to 1.5 eV too narrow. We have tested no fluoride, whose gap may be several eV too narrow.", "With a U, an order of the d orbitals can distort a crystal far more than it really does."], "caution": "Some of these results are doubtful; see the notes after them.", "values": {"magnetic_order": "antiferromagnetic", "kind_of_order_is_decided_in_this_method": false, "net_moment_μB_per_formula_unit": 0.0, "site_moments_μB": {"Co": [3.15, -3.15], "F1": [0.12, -0.12], "F2": [0.09, -0.09], "F3": [0.1, -0.1]}, "list_of_orders_from_another_structure_or_filling": [{"order": "an order that has the ground state's share of opposed spins among its nearest pairs (spins opposed in all of the Co–Co pairs at 6.16 Å, half at 6.24 Å, half at 6.51 Å and none at 6.55 Å)", "energy_meV_per_magnetic_atom": -0.3}, {"order": "spins opposed in none of the Co–Co pairs at 6.16 Å, none at 6.24 Å, all at 6.51 Å and all at 6.55 Å", "energy_meV_per_magnetic_atom": -0.3}, {"order": "spins opposed in none of the Co–Co pairs at 6.16 Å, all at 6.24 Å, none at 6.51 Å and all at 6.55 Å", "energy_meV_per_magnetic_atom": -0.3}, {"order": "spins opposed in all of the Co–Co pairs at 6.16 Å, half at 6.24 Å, half at 6.51 Å and all at 6.55 Å", "energy_meV_per_magnetic_atom": 0.0}, {"order": "parallel spins", "energy_meV_per_magnetic_atom": 0}]}, "structure": {"cell": {"a": 6.127, "b": 6.235, "c": 6.47, "alpha": 61.33, "beta": 62.3, "gamma": 61.89}, "sites": [["Rb", "1a", 0, 0, 0], ["Rb", "2i", 0.2556, 0.2384, 0.2648], ["Co", "1h", 0.5, 0.5, 0.5], ["F", "2i", 0.2246, 0.3601, 0.6515], ["F", "2i", 0.2831, 0.7595, 0.6639], ["F", "2i", 0.3791, 0.7339, 0.2169]], "relaxed_in": "r²SCAN+U (U = 2.3 eV on Co)", "starting_structure": "a calculated one from the Materials Cloud three-dimensional crystals database, as copied in the data set Massive Atomic Diversity"}, "ground_state": {"method": "r²SCAN+U", "program": "dft", "energy_above_hull_meV_per_atom": 0}, "notes_on_the_results": {"notes": ["By their coarse meshes of k-points, the list's energies can be several meV off.", "The runs in the list of orders may have had another structure, spin state or filling of the orbitals than the ground state, so their energies needn't measure the coupling of its spins.", "The lowest orders that were compared lie within 1 meV per magnetic atom of each other, so in this method the crystal would order only below about 10 K, if at all, unless other pairs of spins couple more strongly.", "The starting structure has space group Fm-3m with 10 atoms in the primitive cell.", "The magnetic order is undecided, since the lowest states are too close to rank with confidence. Spins are opposed in all of the Co–Co pairs at 6.13 Å and in all at 6.24 Å. The spins form alternating (111) layers, 5.0 Å apart. With its spins parallel, the net moment is 4.00 μB per formula unit, which counts the spin outside the spheres too.", "This is the lowest state found from seven collinear starts and from another calculation's result. The list's distances and energies, per Co, are from rougher runs with fewer k-points, on the structure to which parallel spins first relaxed. With the two compared states relaxed and with the full k-points, this state lies 0.4 meV per Co below parallel spins. The two may differ in their structure, moments or orbitals as well as their order, so that needn't be a coupling of the spins, and the lead may be smaller. The gap depends on the order: in r²SCAN+U and on the same k-points, another state, with a net moment of 4.0 μB per formula unit, has a gap that is 0.07 eV narrower. The list leaves out further states.", "Parallel spins end 18.4 meV per Co lower from a later start than from an earlier one, which may come from another structure, other moments or another filling of the orbitals.", "The electrons with a U may settle in several states, and this is the lowest that a search found in this cell. The orbitals with a U have less symmetry than the starting structure, and the atoms were free to follow.", "The search for the ground state also went on from the structure and moments of another calculation of this crystal, which had ended lower than its usual starts, and whose times aren't counted here. That calculation began from its own structure, in space group P-1, which may have been a measured one."]}}